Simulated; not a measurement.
{"formula": "Ni2IrInB", "space_group": "P4/mmm", "property": "magnetic moments under pressure", "method": {"name": "r²SCAN, from cells of slightly less and more volume with the shape and atoms relaxed, at 0 K", "program": "dft", "known_error": "In our tests of r²SCAN on three strongly magnetic metals, the net moment's fall with pressure was within 12% of the measured one in two of them, but three times too small in YFe₂, and in 29 crystals whose d ln m/d ln V was 1 or more, another meta-GGA found no magnetic order in half, and typically differed by a factor of two in the rest."}, "notes": ["The values leave out spin–orbit coupling."], "caution": "The crystal's structure or ground state is in some doubt; see the notes after the results.", "structure": {"cell": {"a": 3.95, "c": 4.05}, "sites": [["Ni", "2e", 0, 0.5, 0.5], ["Ir", "1a", 0, 0, 0], ["In", "1c", 0.5, 0.5, 0], ["B", "1b", 0, 0, 0.5]], "relaxed_in": "r²SCAN", "starting_structure": "a calculated one from the Alexandria database"}, "values": {"log_moment_slope_with_log_volume": 9.76, "hydrostatic_bulk_modulus_GPa": 198}, "ground_state": {"method": "r²SCAN", "program": "dft", "energy_above_hull_meV_per_atom": 64, "magnetic_order": "antiferromagnetic", "kind_of_order_is_decided_in_this_method": false}, "notes_on_the_results": {"notes": ["With 2% less and more volume (steps of 0.02 in ln V), and the shape and atoms relaxed, in the same magnetic order, the pressure changes by +4.14 and −3.78 GPa, which is a bulk modulus of 198 GPa. Each 1% of volume changes a by 0.37% and c by 0.26%.", "The integral of the spin density's size, which is 0.13 μB per atom, changes by −23.22% when squeezed and by +15.81% when stretched, so d ln m/d ln V is 9.76.", "The remaining notes are on the crystal's structure and ground state.", "The magnetic order is undecided, since the lowest states are too close to rank with confidence. Only some starts reach its moments, and DFT often gives such a metal moments that the real one lacks, so this one's may not be real."]}, "run_times": {"this_property": ["r²SCAN relaxation in a fixed cell, 5 runs (5 atoms, 1,296 k-points, spin-polarised, 1 step): 5 to 27 s each on 16 vCPUs, summing to 62 s."]}}